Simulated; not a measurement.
{"formula": "MnRhIr4", "space_group": "C2/m", "property": "orbital make-up of the electronic states", "method": {"name": "r²SCAN, with Löwdin's projections of the states", "program": "our DFT code", "known_error": "In our tests on 61 crystals, our DFT code and VASP agreed within 0.05 eV on a centre and 1 point on a share nine times in ten, but another choice of orbitals often changes a share by 10 to 60% of itself, and typically moves a centre by 0.1 eV, or by 0.3 for an early metal's d and 0.7 for a metal's p."}, "notes": ["Our DFT code projects the states on free atoms' orbitals, made orthogonal by Löwdin's method, and our own script averages over energy, so counts and shares are approximate.", "A shell's centre is the mean energy of the middle 80% of its filled states, over all its element's atoms, and its marks are the means around their 10% and 90% points. Its count includes its share of the bonds, so a formally empty shell has one too.", "Energies are from the Fermi level, and states are counted down to −12 eV. A shell may have gaps between its marks, so its centre is a mean and needn't be a level. Weight in a distant band can pull a mark far out, and the centre too.", "Densities of states are of both spins, and are converged to about 5%, except beside narrow peaks and in dips. Those at the Fermi level are averaged over about 0.1 eV, so beside a steep edge they take in its tail.", "The rest of the states lies in shells that aren't named, such as most elements' outer s, or in no orbital, as between the atoms. Most metals' empty p shells aren't projected on, so their neighbours' counts and shares take in part of that weight.", "These states are calculated without spin–orbit coupling, which would split Ir 5d.", "The remaining notes are on the crystal's structure and ground state.", "r²SCAN can give a metal moments that are too large, or that the real one lacks, and can choose the wrong order."], "caution": "The crystal's structure or ground state is in some doubt; see the notes after the results.", "values": {"filled_shells": {"Mn 3d": {"electrons_per_atom": 5.6, "centre_eV": -2.94, "lower_mark_eV": -5.5, "upper_mark_eV": -0.9}, "Rh 4d": {"electrons_per_atom": 8.2, "centre_eV": -3.28, "lower_mark_eV": -6.2, "upper_mark_eV": -0.9}, "Ir 5d": {"electrons_per_atom": 7.9, "centre_eV": -3.75, "lower_mark_eV": -6.4, "upper_mark_eV": -0.9}}, "states_at_the_fermi_level_per_eV_per_atom": 0.87, "mean_states_per_eV_per_atom_in_ranges_from_the_fermi_level": {"−1.5 to 0 eV": 1.0, "−0.3 to 0 eV": 0.86, "0 to 0.3 eV": 0.89, "0 to 1.5 eV": 0.87}, "shares_at_the_fermi_level_percent": {"Ir 5d": 71, "Rh 4d": 13, "Mn 3d": 9, "the rest": 6}, "states_at_the_fermi_level_per_eV_per_atom_of_its_element": {"Mn 3d": 0.5, "Rh 4d": 0.68, "Ir 5d": 0.93}}, "structure": {"cell": {"a": 4.692, "b": 8.085, "c": 4.685, "beta": 109.5}, "sites": [["Mn", "2a", 0, 0, 0], ["Rh", "2d", 0, 0.5, 0.5], ["Ir", "4g", 0, 0.3326, 0], ["Ir", "4h", 0, 0.1659, 0.5]], "relaxed_in": "r²SCAN", "starting_structure": "a calculated one from the Alexandria database"}, "ground_state": {"method": "r²SCAN", "program": "our DFT code", "energy_above_hull_meV_per_atom": 24, "magnetic_order": "antiferromagnetic"}, "notes_on_the_results": {"notes": ["Within 1.5 eV of the Fermi level the density of states, per eV and atom and averaged over about 0.1 eV, is highest (1.31) at the lower end of that range. Within 1.5 eV of the Fermi level it is lowest (0.54) at +1.45 eV.", "The remaining notes are on the crystal's structure and ground state.", "A non-collinear magnetic order, of which none was calculated, is likely to be lower.", "In its magnetic order, a distortion shifts atoms by up to 0.02 Å, which is averaged out in the structure that is given."]}, "run_times": {"this_property": ["Our DFT code, r²SCAN single point with density of states (24 atoms, 144 k-points, 847-point k-mesh for the density of states, spin-polarised): 6.7 min on 16 vCPUs (AMD EPYC)."]}}